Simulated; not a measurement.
{"material": "amorphous SiO₂/largely crystalline HfO₂ with an oxide layer of 75% In and 25% Mg", "family": "dipole layers between amorphous silica and largely crystalline hafnia", "design": {"dopant": "Mg", "codopant": "In", "share": 75}, "added_cations_1e14_per_cm2": {"In": 5.44, "Mg": 1.81}, "method": "Learned potentials made this structure. NEP89 quenched the two films, and PET-MAD relaxed them, and then, with every mass set to 25 u, melted the middle of the stack at 5000 K, held it at 3200 K for 4.5 ps, cooled it to 1400 K in 9 ps and then to 100 K, and relaxed it. r²SCAN at 500 eV (PAW, Γ point, dipole correction) then relaxed it for up to 12 steps, towards 0.12 eV/Å. Atoms tagged 0 stayed where the potentials put them, and those tagged 2 moved as one body. The undoped stacks' and crystalline oxides' values were calculated beforehand in the DFT code, with the same PAW files. A threshold shift is the vacuum step of a blank, which is the same stack with a layer of HfO₂, less this stack's.", "check_against_measurements": "This method missed its check: for six elements, differences between mean shifts were 0.32 V off, where 0.25 was allowed and predicting no change gives 0.44. That supports a large change's direction, and not its size. The other quantities are unchecked. No measured shift was compared for In.", "limits": "There is no silicon channel, gate metal or fixed charge, and the layer was put at the interface by hand. The potentials have no explicit long-range electrostatics. PET-MAD's energies favour large dipoles more than r²SCAN's do, so it probably exaggerates differences between layers. The slab's free faces can set its gap. The melt's height is fixed by an assumed volume for each oxide, which the added thickness mostly repeats.", "note": "This is one small glass. Its step scatters from glass to glass by 0.6 to 1.2 V, depending on the layer, so only the mean of many is a prediction. A state's shares are as the DFT code divides it among the atoms, and another division would give other shares.", "zero_of_the_shifts": "The blank only adds HfO₂ to HfO₂, which should shift nothing, yet its vacuum step lies 0.26 ± 0.05 V from that of the stack with no layer, for an unknown cause. So the zero of these shifts is unsure by about that much, and those from the blank were mostly more negative than the measured ones.", "threshold_shift_of_all_cells_V": {"mean": -0.276, "standard_error": 0.065, "cells": 128, "mean_from_the_stack_with_no_layer": -0.012}, "r2SCAN": {"vacuum_step_hafnia_less_silica_eV": -0.343, "slab_gap_eV": 2.748, "highest_filled_state_shares": {"Si": 0.0, "O": 0.95, "Hf": 0.04, "In": 0.0, "Mg": 0.0}, "lowest_empty_state_shares": {"Si": 0.04, "O": 0.55, "Hf": 0.06, "In": 0.34, "Mg": 0.01}, "threshold_shift_V": -0.924, "largest_force_left_eV_per_angstrom": 0.097, "dopants": {"In": {"effective_coordination_number": 4.57, "oxygen_bond_angstrom": 2.107, "share_of_its_oxygens_on_Si": 0.36, "share_of_its_oxygens_on_Hf": 0.64}, "Mg": {"effective_coordination_number": 4.04, "oxygen_bond_angstrom": 1.997, "share_of_its_oxygens_on_Si": 0.62, "share_of_its_oxygens_on_Hf": 0.75}}, "Si_O_Si_bridges": 42, "oxygens_on_one_Si": 12, "O_O_bonds": 0}, "structure_from_the_learned_potentials": {"cell_angstrom": [10.5, 10.5, 29.0], "elements": "Si O Si O O O O O O Si O O Si O O O Si O O O Si O O O Si O O O O O Si O Si Si Si Si Si Si O O O O O Si Si O O O Si O O Si O Si Si O O Si O Si O O O O Si O O O O O Si O O O O Hf O O O O Hf O O Hf O Hf Hf O O O O O Hf O Hf O Hf O Hf Hf Hf O Hf O Hf O Hf O Hf O O Hf O O Hf O Hf O O O O O O Hf Hf Hf Hf O O O O Hf O O O O O O O O O Hf O O O O In O In In O O In Mg O Mg In O O O O In O", "tags": "1101011001111011100000001111101011110001110010010010100110011011100100011222211212221212111121121112121222112221121122111211122112222222111122121111111111111111111", "positions_angstrom": [[6.885, 5.618, 11.97], [8.651, 0.334, 11.901], [9.562, 9.841, 6.629], [9.272, 9.945, 14.724], [8.583, 8.67, 6.021], [8.202, 4.622, 12.213], [1.515, 1.008, 11.606], [3.155, 3.699, 8.184], [9.185, 4.072, 5.925], [2.658, 5.319, 11.562], [4.227, 0.116, 10.024], [1.04, 9.408, 13.173], [6.489, 7.89, 9.713], [2.905, 9.26, 7.917], [4.853, 8.189, 9.501], [5.274, 3.455, 9.46], [3.53, 9.229, 9.456], [1.441, 1.63, 7.62], [7.373, 2.01, 6.104], [2.531, 6.176, 7.634], [7.741, 3.559, 6.556], [5.068, 5.57, 7.914], [2.299, 7.861, 5.694], [6.284, 1.317, 8.376], [2.003, 9.992, 11.979], [1.141, 2.859, 9.847], [7.291, 8.983, 13.347], [3.547, 5.797, 12.808], [6.02, 0.26, 12.11], [8.574, 0.166, 7.646], [5.387, 10.341, 16.142], [7.752, 3.458, 8.211], [4.549, 0.511, 11.576], [6.649, 2.696, 9.075], [5.444, 3.21, 11.055], [7.371, 9.892, 11.97], [7.122, 0.737, 7.119], [2.515, 6.272, 6.017], [0.587, 4.054, 7.64], [9.365, 9.14, 17.9], [4.471, 2.129, 11.679], [3.365, 5.516, 10.071], [2.121, 0.061, 5.716], [1.067, 1.28, 6.051], [7.768, 9.385, 14.861], [4.037, 5.784, 5.54], [10.129, 0.573, 5.717], [2.302, 9.078, 10.607], [3.575, 5.255, 8.469], [0.416, 9.106, 7.141], [5.662, 4.532, 11.847], [7.108, 8.424, 6.72], [6.724, 6.299, 13.404], [5.492, 5.781, 6.354], [1.964, 9.177, 6.591], [7.184, 9.011, 10.642], [4.324, 1.038, 16.131], [1.657, 3.068, 8.356], [7.347, 8.009, 8.28], [1.356, 2.612, 11.415], [6.787, 6.51, 10.579], [6.373, 9.893, 6.561], [1.143, 5.898, 11.523], [2.494, 3.665, 11.875], [0.399, 9.647, 14.697], [0.985, 2.749, 5.342], [1.237, 5.369, 5.469], [7.004, 2.512, 10.699], [6.233, 7.219, 6.088], [6.572, 4.59, 6.028], [0.334, 4.105, 6.039], [7.414, 8.091, 15.752], [7.679, 1.664, 20.014], [2.38, 8.201, 21.838], [0.616, 3.267, 23.653], [4.128, 7.087, 22.124], [5.874, 5.68, 21.638], [7.919, 4.489, 19.354], [4.118, 1.566, 19.969], [7.633, 0.46, 23.589], [5.74, 0.189, 19.543], [4.124, 3.271, 23.651], [0.623, 0.458, 23.595], [4.122, 1.836, 22.126], [5.923, 1.559, 18.002], [0.628, 7.084, 22.131], [9.449, 5.798, 19.524], [7.62, 3.27, 23.648], [7.679, 6.938, 19.906], [0.73, 9.626, 19.397], [0.519, 1.534, 20.019], [9.257, 5.448, 14.624], [9.371, 4.42, 23.226], [7.871, 3.634, 16.49], [6.005, 5.678, 19.485], [2.367, 0.424, 21.641], [9.333, 0.171, 19.428], [3.409, 3.649, 16.203], [7.435, 2.843, 18.308], [2.37, 4.419, 23.226], [2.533, 0.086, 19.542], [5.872, 2.952, 21.831], [0.723, 8.252, 17.862], [4.121, 5.711, 23.592], [0.618, 1.834, 22.124], [4.135, 8.519, 23.652], [7.498, 4.325, 14.671], [0.65, 7.032, 19.95], [5.873, 4.421, 23.22], [7.628, 8.52, 23.65], [5.879, 8.204, 21.829], [4.081, 7.878, 17.203], [0.453, 4.522, 19.579], [9.371, 5.68, 21.645], [2.294, 5.67, 19.531], [5.589, 4.027, 18.452], [9.381, 9.672, 23.222], [9.382, 8.202, 21.837], [2.856, 3.92, 18.852], [4.141, 9.46, 19.722], [2.41, 1.421, 17.958], [0.633, 8.517, 23.658], [4.264, 6.589, 15.644], [4.12, 2.712, 17.742], [3.684, 4.948, 14.722], [7.624, 1.836, 22.12], [5.881, 9.669, 23.221], [9.965, 6.476, 17.634], [0.852, 0.62, 15.279], [5.876, 0.427, 21.638], [7.619, 5.712, 23.598], [7.628, 7.087, 22.125], [4.125, 0.46, 23.594], [2.37, 2.948, 21.841], [9.377, 0.427, 21.634], [2.365, 5.676, 21.642], [6.854, 0.127, 15.447], [1.548, 5.142, 14.554], [4.14, 6.436, 19.988], [4.67, 9.03, 15.436], [0.622, 5.709, 23.603], [2.38, 9.669, 23.226], [7.506, 9.672, 19.57], [9.37, 2.954, 21.832], [2.357, 6.78, 17.8], [3.512, 10.256, 12.569], [0.232, 5.334, 16.097], [5.562, 4.176, 14.611], [7.47, 8.29, 17.949], [8.608, 2.353, 12.134], [5.799, 6.984, 17.96], [0.028, 3.08, 12.238], [9.563, 1.881, 15.812], [2.502, 0.415, 16.296], [5.602, 9.572, 17.603], [5.744, 7.508, 14.567], [0.959, 2.852, 18.521], [8.4, 2.539, 14.179], [0.279, 3.342, 16.654], [2.569, 9.329, 17.535], [0.73, 8.47, 15.738], [0.006, 5.152, 13.007], [9.076, 1.476, 17.832]]}, "structure_after_r2SCAN": {"cell_angstrom": [10.5, 10.5, 29.0], "elements": "Si O Si O O O O O O Si O O Si O O O Si O O O Si O O O Si O O O O O Si O Si Si Si Si Si Si O O O O O Si Si O O O Si O O Si O Si Si O O Si O Si O O O O Si O O O O O Si O O O O Hf O O O O Hf O O Hf O Hf Hf O O O O O Hf O Hf O Hf O Hf Hf Hf O Hf O Hf O Hf O Hf O O Hf O O Hf O Hf O O O O O O Hf Hf Hf Hf O O O O Hf O O O O O O O O O Hf O O O O In O In In O O In Mg O Mg In O O O O In O", "tags": "1101011001111011100000001111101011110001110010010010100110011011100100011222211212221212111121121112121222112221121122111211122112222222111122121111111111111111111", "positions_angstrom": [[6.961, 5.758, 11.881], [8.747, 0.583, 11.678], [9.562, 9.841, 6.629], [9.475, 10.312, 14.585], [8.583, 8.67, 6.021], [8.304, 4.8, 12.066], [1.673, 1.183, 11.611], [3.155, 3.699, 8.184], [9.185, 4.072, 5.925], [2.775, 5.49, 11.495], [4.226, 0.265, 9.967], [1.099, 9.546, 13.038], [6.52, 8.003, 9.699], [2.905, 9.26, 7.917], [4.901, 8.342, 9.5], [5.27, 3.472, 9.465], [3.564, 9.342, 9.432], [1.441, 1.63, 7.62], [7.373, 2.01, 6.104], [2.531, 6.176, 7.634], [7.741, 3.559, 6.556], [5.068, 5.57, 7.914], [2.299, 7.861, 5.694], [6.284, 1.317, 8.376], [2.096, 10.135, 11.91], [1.157, 2.933, 9.854], [7.573, 9.194, 13.185], [3.711, 6.029, 12.665], [6.106, 0.309, 11.968], [8.574, 0.166, 7.646], [5.614, 10.68, 15.914], [7.752, 3.458, 8.211], [4.62, 0.61, 11.524], [6.64, 2.705, 9.076], [5.504, 3.303, 11.068], [7.526, 10.072, 11.802], [7.122, 0.737, 7.119], [2.515, 6.272, 6.017], [0.587, 4.054, 7.64], [9.635, 9.606, 17.661], [4.562, 2.218, 11.736], [3.484, 5.619, 10.023], [2.121, 0.061, 5.716], [1.067, 1.28, 6.051], [7.992, 9.696, 14.68], [4.037, 5.784, 5.54], [10.129, 0.573, 5.717], [2.336, 9.207, 10.554], [3.575, 5.255, 8.469], [0.416, 9.106, 7.141], [5.763, 4.633, 11.828], [7.108, 8.424, 6.72], [6.859, 6.521, 13.274], [5.492, 5.781, 6.354], [1.964, 9.177, 6.591], [7.33, 9.116, 10.532], [4.569, 1.389, 15.877], [1.657, 3.068, 8.356], [7.347, 8.009, 8.28], [1.474, 2.774, 11.42], [6.78, 6.611, 10.502], [6.373, 9.893, 6.561], [1.272, 6.069, 11.366], [2.627, 3.838, 11.802], [0.574, 9.905, 14.566], [0.985, 2.749, 5.342], [1.237, 5.369, 5.469], [7.045, 2.602, 10.684], [6.233, 7.219, 6.088], [6.572, 4.59, 6.028], [0.334, 4.105, 6.039], [7.667, 8.416, 15.589], [7.935, 2.082, 19.753], [2.636, 8.644, 21.561], [0.873, 3.711, 23.376], [4.385, 7.53, 21.848], [6.131, 6.124, 21.362], [8.113, 4.889, 19.186], [4.383, 1.982, 19.665], [7.89, 0.904, 23.313], [6.01, 0.589, 19.278], [4.381, 3.715, 23.374], [0.88, 0.902, 23.319], [4.379, 2.279, 21.849], [6.199, 1.95, 17.721], [0.885, 7.528, 21.854], [9.664, 6.165, 19.283], [7.877, 3.713, 23.372], [7.926, 7.364, 19.633], [0.978, 10.035, 19.221], [0.776, 1.978, 19.738], [9.394, 5.835, 14.421], [9.628, 4.863, 22.949], [8.161, 4.153, 16.356], [6.243, 6.079, 19.222], [2.624, 0.867, 21.364], [9.6, 0.608, 19.183], [3.51, 3.962, 16.022], [7.668, 3.265, 18.086], [2.627, 4.862, 22.949], [2.785, 0.484, 19.294], [6.129, 3.395, 21.554], [0.944, 8.632, 17.724], [4.378, 6.154, 23.315], [0.875, 2.277, 21.847], [4.392, 8.962, 23.376], [7.667, 4.644, 14.542], [0.882, 7.425, 19.674], [6.13, 4.864, 22.943], [7.885, 8.963, 23.374], [6.136, 8.647, 21.552], [4.305, 8.233, 17.044], [0.682, 4.921, 19.212], [9.628, 6.123, 21.368], [2.536, 6.036, 19.268], [5.823, 4.42, 18.2], [9.638, 10.115, 22.945], [9.639, 8.645, 21.561], [3.117, 4.286, 18.64], [4.404, 9.868, 19.482], [2.654, 1.781, 17.693], [0.89, 8.96, 23.381], [4.463, 6.923, 15.503], [4.374, 3.07, 17.525], [3.843, 5.286, 14.613], [7.881, 2.279, 21.843], [6.138, 10.112, 22.944], [10.075, 6.925, 17.416], [1.116, 0.884, 15.046], [6.133, 0.87, 21.362], [7.876, 6.156, 23.321], [7.885, 7.53, 21.848], [4.382, 0.904, 23.318], [2.626, 3.391, 21.564], [9.634, 0.87, 21.358], [2.622, 6.119, 21.366], [7.055, 0.444, 15.172], [1.709, 5.544, 14.386], [4.377, 6.871, 19.67], [4.892, 9.345, 15.258], [0.879, 6.152, 23.326], [2.637, 10.113, 22.95], [7.777, 10.094, 19.328], [9.627, 3.397, 21.556], [2.545, 7.126, 17.543], [3.607, 10.328, 12.511], [0.376, 5.778, 15.909], [5.736, 4.499, 14.575], [7.765, 8.667, 17.748], [8.733, 2.581, 12.052], [6.078, 7.358, 17.692], [0.172, 3.271, 12.26], [9.864, 2.194, 15.573], [2.762, 0.749, 16.055], [5.857, 9.956, 17.384], [5.981, 7.794, 14.456], [1.214, 3.239, 18.18], [8.525, 2.822, 14.084], [0.513, 3.736, 16.32], [2.792, 9.69, 17.34], [0.902, 8.734, 15.594], [0.149, 5.416, 12.88], [9.333, 1.91, 17.581]]}, "run_times": ["melt and quench of 2 cells with the learned potential PET-MAD, 64 runs (163 atoms): 2,043 to 5,865 s each on 4 vCPUs (AMD EPYC, Intel Xeon).", "r²SCAN relaxation, 128 runs (163 atoms): 87 to 713 s each on 16 vCPUs (AMD EPYC, Intel Xeon).", "HSE06 single point, 4 runs (163 atoms): 634 to 851 s each on 16 vCPUs (AMD EPYC, Intel Xeon)."]}